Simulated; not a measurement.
{"formula": "KEu2Si4O10F", "space_group": "P2_1/c", "property": "orbital make-up of the electronic states", "method": {"name": "r²SCAN, with Löwdin's projections of the states", "program": "our DFT code", "known_error": "In our tests on 61 crystals, our DFT code and VASP agreed within 0.05 eV on a centre and 1 point on a share nine times in ten, but another choice of orbitals often changes a share by 10 to 60% of itself, and typically moves a centre by 0.1 eV, or by 0.3 for an early metal's d and 0.7 for a metal's p."}, "notes": ["Our DFT code projects the states on free atoms' orbitals, made orthogonal by Löwdin's method, and our own script averages over energy, so counts and shares are approximate.", "A shell's centre is the mean energy of the middle 80% of its filled states, over all its element's atoms, and its marks are the means around their 10% and 90% points. Its count includes its share of the bonds, so a formally empty shell has one too.", "Energies are from the valence-band top, and states are counted down to −12 eV, or −17 for K 3p. A shell may have gaps between its marks, so its centre is a mean and needn't be a level. Weight in a distant band can pull a mark far out, and the centre too.", "The shares of the highest filled and the lowest empty state are means over any states that are degenerate with them. Those within 0.3 eV can differ, since a flatter band nearby can outweigh that state.", "The d shell of Eu is wide enough to take in part of the neighbours' states, so its weight in the filled states can be too high.", "These states are calculated without spin–orbit coupling, which would split Eu 4f.", "The remaining notes are on the crystal's structure and ground state.", "r²SCAN can make the volume of a compound of divalent Eu 5% too small.", "r²SCAN puts europium's filled 4f states too high, so the real gap may be much wider than r²SCAN's.", "r²SCAN can choose the wrong magnetic order, or give one to a crystal that really has none."], "caution": "Some of these results are doubtful; see the notes after them.", "structure": {"cell": {"a": 11.474, "b": 8.412, "c": 12.881, "beta": 123.36}, "sites": [["K", "4e", 0.1044, 0.2183, 0.073], ["Eu", "4e", 0.4186, 0.221, 0.9601], ["Eu", "4e", 0.4332, 0.0202, 0.7208], ["Si", "4e", 0.1238, 0.5343, 0.2427], ["Si", "4e", 0.1926, 0.5229, 0.9172], ["Si", "4e", 0.2474, 0.6556, 0.7319], ["Si", "4e", 0.2557, 0.6221, 0.5046], ["O", "4e", 0.027, 0.5432, 0.8615], ["O", "4e", 0.1247, 0.5621, 0.3695], ["O", "4e", 0.1258, 0.7098, 0.1888], ["O", "4e", 0.2056, 0.5779, 0.5983], ["O", "4e", 0.2157, 0.5163, 0.8024], ["O", "4e", 0.2474, 0.0744, 0.7643], ["O", "4e", 0.2641, 0.127, 0.5046], ["O", "4e", 0.2679, 0.6835, 1.0012], ["O", "4e", 0.4001, 0.5414, 0.5454], ["O", "4e", 0.403, 0.7198, 0.8102], ["F", "4e", 0.4277, 0.1878, 0.2866]], "relaxed_in": "r²SCAN", "starting_structure": "a measured one from the Crystallography Open Database"}, "values": {"filled_shells": {"K 3p": {"electrons_per_atom": 6.0, "centre_eV": -16.23, "lower_mark_eV": -16.3, "upper_mark_eV": -16.2}, "Eu 5d": {"electrons_per_atom": 0.7, "centre_eV": -7.05, "lower_mark_eV": -8.9, "upper_mark_eV": -4.7}, "Eu 4f": {"electrons_per_atom": 7.0, "centre_eV": -0.15, "lower_mark_eV": -0.3, "upper_mark_eV": 0.0}, "Si 3p": {"electrons_per_atom": 0.8, "centre_eV": -9.3, "lower_mark_eV": -11.1, "upper_mark_eV": -6.7}, "O 2p": {"electrons_per_atom": 4.7, "centre_eV": -7.4, "lower_mark_eV": -10.1, "upper_mark_eV": -5.7}, "F 2p": {"electrons_per_atom": 5.6, "centre_eV": -6.91, "lower_mark_eV": -7.7, "upper_mark_eV": -6.3}}, "shares_within_0.3_eV_of_the_valence_band_top_percent": {"Eu 4f": 98, "Eu 5d": 1}, "shares_within_0.3_eV_of_the_conduction_band_bottom_percent": {"Eu 4f": 15, "Eu 5d": 9, "O 2p": 3, "Si 3p": 1, "the rest": 71}, "shares_of_the_highest_filled_state_percent": {"Eu 4f": 98, "O 2p": 1}, "shares_of_the_lowest_empty_state_percent": {"Eu 4f": 35, "Eu 5d": 5, "O 2p": 1, "Si 3p": 1, "the rest": 58}, "other_spins_edge_below_the_valence_band_top_eV": 5.4, "other_spins_edge_above_the_conduction_band_bottom_eV": 0.1, "top_and_bottom_have_opposite_spins": false}, "ground_state": {"method": "r²SCAN", "program": "our DFT code", "energy_above_hull_meV_per_atom": 0, "magnetic_order": "ferromagnetic", "kind_of_order_is_decided_in_this_method": false}, "notes_on_the_results": {"notes": ["What a shell has below the lowest energy that is counted, as in the 2s bands of N, O and F, is left out, so its count can be short. That limit may run through a band here, so the marks and centres of Si 3p and O 2p may depend on it.", "The highest energy at which K 3p holds most of the states is −16.16 eV, and the next band begins 2.00 eV above that.", "The rest of the states lies in shells that aren't named, such as most elements' outer s, or in no orbital, as between the atoms. At the conduction-band bottom it is so large that the named shells are a poor description. Most metals' empty p shells aren't projected on, so their neighbours' counts and shares take in part of that weight.", "The remaining notes are on the crystal's structure and ground state.", "Going by its formulas, the lowest mixture of competing phases holds more trivalent Eu than the crystal does. r²SCAN binds that ion too weakly, and so puts the crystal too low against that mixture.", "The magnetic order is undecided, since the lowest states are too close to rank with confidence."]}, "run_times": {"this_property": ["Our DFT code, r²SCAN single point with density of states (72 atoms, 36 k-points, 252-point k-mesh for the density of states, spin-polarised): 17 min on 16 vCPUs (AMD EPYC)."]}}